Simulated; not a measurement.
{"formula": "V3C2As", "space_group": "P6_3/mmc", "property": "relaxed structure and formation energy", "method": {"name": "r²SCAN", "program": "dft", "known_error": "On magnetic metals in our tests, it missed measured formation enthalpies by 0.08 eV per atom and volumes by 2% on average. Its competing phases and elements may have used any of our builds. Put on one zero, their energies agreed within 0.13 meV per atom in nine of ten, but about one magnetic run in fifty ended in another state."}, "notes": ["A learned potential took the relaxation's first steps, and DFT finished it. No distortion of lower symmetry was looked for, except any that an order of spins or orbitals brings, so the crystal may be unstable against one.", "The hull is built from a list of measured and predicted phases of these elements, in the same method. Most of those were relaxed by a learned potential and then loosely by DFT, which in a few left the potential's cell as it was.", "In our tests the cohesive energies of 22 transition metals missed by 0.4 eV per atom on average, and a compound carries its elements' errors in proportion.", "The states at the Fermi level are averaged over about 0.1 eV.", "A label such as V1 counts that element's sites, in the structure's order.", "Our list of phases has no other structure of this formula, so none was compared."], "caution": "Some of these results are doubtful; see the notes after them.", "structure": {"cell": {"a": 3.042, "c": 16.199}, "sites": [["V", "2a", 0, 0, 0], ["V", "4f", "1/3", "2/3", 0.1355], ["C", "4f", "1/3", "2/3", 0.5743], ["As", "2b", 0, 0, 0.25]], "relaxed_in": "r²SCAN", "before_relaxation": {"source": "a calculated one from the Open Quantum Materials Database", "space_group": "P6_3/mmc", "cell": {"a": 3.039, "c": 16.366}, "sites": [["V", "2a", 0, 0, 0], ["V", "4f", "1/3", "2/3", 0.1348], ["C", "4f", "1/3", "2/3", 0.5735], ["As", "2b", 0, 0, 0.25]]}}, "values": {"formation_energy_eV_per_atom": -0.562, "energy_above_hull_meV_per_atom": 62, "cohesive_energy_eV_per_atom": 5.91, "band_gap_eV": 0.0, "states_at_fermi_level_per_eV_per_atom": 0.65, "unenhanced_sommerfeld_coefficient_mJ_per_K2_per_mol_of_atoms": 1.54, "density_g_per_cm3": 6.44, "volume_Å3_per_atom": 10.82, "magnetic_order": "ferromagnetic", "kind_of_order_is_decided_in_this_method": false, "net_moment_μB_per_formula_unit": 0.46, "dimensions_of_bonding": 3, "is_polar": false, "nearest_neighbours_Å": {"V–C": 2.02, "V–As": 2.55}, "neighbours": {"V1": "6 C at 2.13 Å and 12 V (6 at 2.81 and 6 at 3.04 Å) [VC₆ octahedron]", "V2": "3 C at 2.02 Å, 3 As at 2.55 Å and 9 V (3 at 2.81 and 6 at 3.04 Å) [VC₃As₃ octahedron, angles 73 to 98°]", "C": "6 V (3 at 2.02 and 3 at 2.13 Å)", "As": "6 V at 2.55 Å and 6 As at 3.04 Å"}, "lowest_mixture_of_other_formulas": [{"formula": "V6C5", "space_group": "P3_112", "share_of_atoms": 0.611, "formation_energy_eV_per_atom": -0.662, "structure_is_from": "the Materials Project"}, {"formula": "VAs", "space_group": "Cmcm", "share_of_atoms": 0.333, "formation_energy_eV_per_atom": -0.658, "structure_is_from": "the Materials Project"}, {"formula": "C", "share_of_atoms": 0.056}], "energy_above_that_mixture_meV_per_atom": 62}, "notes_on_the_results": {"notes": ["Through its 6 C, V1 shares edges with 12 V, and corners with 6 V (V–C–V 175°). Through its 3 C and 3 As, V2 shares a face with 1 V, edges with 9 V, and corners with 9 V (V–C/As–V 140 to 175°).", "The formation energy is relative to bcc V, graphite and black As (not its usual form).", "The magnetic order is undecided, since the lowest states are too close to rank with confidence. DFT often gives a metal weak moments that the real one lacks, so this one's may not be real."]}, "run_times": {"relaxation_and_ground_state": ["The learned potential PET-OMat, first guess at the structure, which DFT may not use (12 atoms): 10 s on 4 vCPUs (AMD EPYC).", "r²SCAN single point, 9 runs (12 atoms): from 6 s (432 k-points, light settings) to 42 s (432 k-points, spin-polarised, light settings) on 4 vCPUs (AMD EPYC), summing to 2.9 min.", "r²SCAN single point, 4 runs (spin-polarised): from 9 s (12 atoms, 768 k-points) to 52 s (24 atoms, 216 k-points, light settings) on 16 vCPUs (AMD EPYC), summing to 93 s.", "r²SCAN relaxation (12 atoms, 432 k-points, 6 steps): 9 s on 16 vCPUs (AMD EPYC).", "r²SCAN single point with band energies (12 atoms, 768 k-points, bands at 162 k-points, spin-polarised): 21 s on 16 vCPUs (AMD EPYC).", "Together these used 45 vCPU-minutes."]}}